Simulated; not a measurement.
{"formula": "La2Mg7", "space_group": "R-3m", "property": "optical response and colour of a metal", "method": {"name": "r²SCAN", "program": "dft", "known_error": "In our tests on 21 metals, its reflectance near 633 nm missed the measured one by 4 percentage points in the median, but by 19 to 28 in copper, TiN and AuAl₂, and in an earlier test by 38 in VN."}, "notes": ["The spectrum is that of independent particles, without local fields or spin–orbit coupling. The free electrons' damping isn't calculated, but taken as 0.1 eV. The transitions between bands are smeared by 0.1 eV, and their lifetimes, which would smooth peaks and dips, are left out.", "A reflectance is a flat surface's at normal incidence, and the colour is that of its mirror reflection in daylight. They and ε are means over polarisations. The film is free-standing and has that mean ε, and the sunlight is AM1.5G. The sphere is far smaller than the wavelength, and a value for a range is a mean over photon energy. The dip is the lowest clear local minimum from 390 to 750 nm, and its place is only rough.", "r²SCAN misplaces the f levels of La, so the transitions from or to them are unreliable.", "The lowest plasmon is taken as the first energy at which ε₁ rises through zero with an ε₂ under 2, or under 5 if that zero is sharp. The strongest peak of energy loss can lie far higher. Over 8 eV ε₁ often grazes zero, so the plasmon can be many eV wide, and another zero could have counted. Its energy hasn't been tested against measurement."], "structure": {"cell": {"a": 6.12, "c": 45.019}, "sites": [["La", "6c", 0, 0, 0.3473], ["La", "6c", 0, 0, 0.4472], ["Mg", "3a", 0, 0, 0], ["Mg", "6c", 0, 0, 0.1111], ["Mg", "6c", 0, 0, 0.2216], ["Mg", "9d", 0.5, 0, 0.5], ["Mg", "18h", 0.1656, 0.8344, 0.723]], "relaxed_in": "r²SCAN", "starting_structure": "a calculated one from the Alexandria database"}, "values": {"unscreened_plasma_energy_of_free_electrons_eV": 2.77, "least_unscreened_plasma_energy_over_polarisations_eV": 2.66, "polarisation_of_plasmon_and_onset": "along c", "lowest_plasmon_eV": 10.45, "interband_onset_eV": null, "reflectance_percent": {"450 nm": 57, "550 nm": 65, "633 nm": 68, "650 nm": 68}, "permittivity_at_633_nm": {"ε1": -12, "ε2": 18}, "dip_in_reflectance": {"wavelength_nm": 440, "reflectance_percent": 57}, "interband_ε2": {"0.5 eV": 82, "0.75 eV": 62, "1 eV": 38, "1.25 eV": 31, "1.5 eV": 29, "2 eV": 17, "3 eV": 9.9, "5 eV": 2.7}, "plasmonic_quality_−ε1/ε2_at_633_nm": 0.69, "colour_CIELAB": {"L*": 84, "a*": 1, "b*": 6, "C*": 6}, "sunlight_absorbed_by_an_opaque_piece_percent": 33, "daylight_through_a_10_nm_film_percent": 29, "width_of_hyperbolic_range_eV": 0.0, "absorption_of_a_small_sphere_in_water_um2_per_um3": {"400 to 700 nm": 20, "700 to 1350 nm": 4.5}, "mean_interband_ε2_from_800_to_2500_nm": 45}, "ground_state": {"method": "r²SCAN", "program": "dft", "energy_above_hull_meV_per_atom": 40, "magnetic_order": "none"}, "notes_on_the_results": {"notes": ["The free electrons' plasma energy is 2.77 eV (2.7 across c and 3.0 along c). The plasmon is given for light polarised along c, where the crystal conducts best. With the transitions between bands, the lowest plasmon lies at 10.45 eV, where that polarisation's ε₁ rises through zero and ε₂, with the free electrons' part, is 0.15.", "For light polarised along c, the ε₂ of the transitions between bands is already over 1 at 0.3 eV, the lowest energy that is looked at, so no onset is given. A clear window, in which it stays under 1 just above the plasmon, is looked for only where the plasmon lies under 5 eV.", "The absorption of a small sphere of it in water has no strong, clear peak between 0.5 and 5 eV, but rises to 173 μm² per μm³ by 5 eV. The sphere's plasmon needs ε₁ near −3.5 and a small ε₂."]}, "run_times": {"this_property": ["r²SCAN single point with independent-particle optics (18 atoms, 144 k-points, 277 bands, k·p interpolation between the k-points): 56 s on 16 vCPUs (AMD EPYC)."]}}